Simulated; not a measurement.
{"formula": "Ba2Pb(OH)6", "space_group": "R-3", "property": "refractive index and optical absorption", "method": {"name": "r²SCAN+rVV10 by independent particles, moved to HSE06's gap, without excitons, local fields, phonons or spin–orbit coupling", "program": "dft", "known_error": "In our tests on 54 crystals with direct gaps over 1.2 eV, it missed the refractive index measured below the gap by 3% on average, while Abbe numbers were about a quarter too high, and absorption near the edge was often only half the measured."}, "notes": ["If p, d or f levels of Pb form a band edge, spin–orbit coupling mixes them, which can brighten a weak or forbidden transition, though not one that parity forbids.", "The onsets share the error of HSE06's gap. In our tests on 56 compounds of Tl, Pb or Bi, HSE06 without spin–orbit coupling missed the measured gap by 0.5 eV on average, and was usually too wide.", "Coordinates of k are in the reciprocal axes of the conventional cell.", "The remaining notes are on the crystal's structure and ground state.", "The gap in r²SCAN+rVV10 is typically 20 to 30% too narrow, by our tests.", "With spin–orbit coupling a gap in r²SCAN+rVV10 is usually too narrow, so it needn't be nearer the real one than the gap without."], "caution": "Some of these results are doubtful; see the notes after them.", "structure": {"cell": {"a": 6.809, "c": 13.508}, "sites": [["Ba", "6c", 0, 0, 0.2797], ["Pb", "3a", 0, 0, 0], ["O", "18f", 0.0211, 0.3963, 0.2424], ["H", "18f", 0.0432, 0.5166, 0.1965]], "relaxed_in": "r²SCAN+rVV10", "starting_structure": "a calculated one, made by putting other elements into a structure from the Materials Project or the Crystallography Open Database and relaxing it with the learned potential PET-OMat"}, "values": {"refractive_index_at_long_wavelengths": 1.87, "electronic_permittivity": 3.49, "refractive_index_at_589_nm": 1.91, "birefringence_at_long_wavelengths": 0.004, "birefringence_at_589_nm": 0.003, "abbe_number": 27, "onset_of_direct_absorption_at_1_per_μm_eV": 4.5, "onset_above_band_gap_eV": 0.52, "onset_of_direct_absorption_at_10_per_μm_eV": 4.53, "direct_absorption_at_589_nm_per_μm": 0, "efficiency_of_an_ideal_solar_cell_0.5_μm_thick_by_direct_absorption_percent": 0.0}, "ground_state": {"method": "r²SCAN+rVV10", "program": "dft", "energy_above_hull_meV_per_atom": 30, "magnetic_order": "none"}, "notes_on_the_results": {"notes": ["Every transition is moved up by 0.77 eV, which makes the least direct gap 4.50 eV, as in HSE06. The band gap in HSE06 is 3.98 eV, and without phonons nothing is absorbed between the two.", "The transition across r²SCAN+rVV10's least direct gap, at a point near k = (0, 0, 0.79), is weak: its Kane energy 2|p|²/m is 0.74 eV, as a mean over polarisations (0.00 across c and 2.2 along c). The first transition at that point whose mean Kane energy is 1 eV or more lies 1.47 eV higher. But absorption is strong just above that gap, so the transition across the least direct gap doesn't describe the edge.", "The polarisations' onsets lie close together: their spread, from where one reaches 1 per μm to where all do, is 0.01 eV.", "Up to 12 eV, the mean ε₂, smoothed by 0.1 eV, has peaks of 3.2 at 4.7 eV, 3.9 at 6.2 eV, 3.2 at 7.7 eV and 2.8 at 10.6 eV.", "Spin–orbit coupling, which is left out, narrows the least direct gap by 0.27 eV, and may move the onsets by as much."]}, "run_times": {"this_property": ["HSE06 single point with band energies (15 atoms, 32 k-points, bands at 1 k-point): 6 s on 16 vCPUs (AMD EPYC).", "r²SCAN+rVV10 single point with independent-particle optics (15 atoms, 80 k-points, 90 bands, k·p interpolation between the k-points): 37 s on 4 vCPUs (Intel Xeon).", "r²SCAN+rVV10 single point with independent-particle optics (15 atoms, 80 k-points, 1 k-point for the optics, 35 empty bands): 20 s on 4 vCPUs (Intel Xeon).", "Together these used 5.4 vCPU-minutes."]}}